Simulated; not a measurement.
{"formula": "LiPd2O4", "space_group": "Imma", "property": "a calculation that gave no result", "of": {"calculation": "magnetocrystalline anisotropy", "settings": {"functional": "r2SCAN", "self-consistent": false}}, "method": {"name": "magnetocrystalline anisotropy, for the crystal as relaxed in r²SCAN", "program": "dft"}, "notes": ["The remaining notes are on the crystal's structure and ground state.", "r²SCAN can choose the wrong magnetic order, or give one to a crystal that really has none."], "caution": "The crystal's structure or ground state is in some doubt; see the notes after the results.", "structure": {"cell": {"a": 5.935, "b": 5.987, "c": 8.995}, "sites": [["Li", "4e", 0, 0.25, 0.6398], ["Pd", "4a", 0, 0, 0], ["Pd", "4c", 0.25, 0.25, 0.25], ["O", "8h", 0, 0.0228, 0.2224], ["O", "8i", 0.2255, 0.25, 0.9954]], "relaxed_in": "r²SCAN", "starting_structure": "a calculated one from the Alexandria database"}, "ground_state": {"method": "r²SCAN", "program": "dft", "energy_above_hull_meV_per_atom": 37, "magnetic_order": "antiferromagnetic"}, "notes_on_the_results": {"notes": ["The anisotropy is not settled, since the spins' response to spin–orbit coupling could not be solved in second variation. Self-consistent runs, which don't need that response, weren't made.", "The remaining notes are on the crystal's structure and ground state.", "Without a U, the gap in r²SCAN of a compound with moments on an open d shell can be several times too narrow."]}, "run_times": {"this_calculation": ["r²SCAN single point with force-theorem magnetic anisotropy, stopped by an error (28 atoms, 75 k-points, spin-polarised): 62 s on 16 vCPUs (Intel Xeon).", "r²SCAN single point (28 atoms, 75 k-points, spin-polarised): 34 s on 16 vCPUs (Intel Xeon).", "pymatgen, Ewald sums of magnetic dipoles: 1 s on 4 vCPUs (AMD EPYC).", "Together these used 26 vCPU-minutes."]}}